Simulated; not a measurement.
{"material": "amorphous Fe₇₇B₁₃Mo₁₀", "nominal_atomic_percent": {"B": 13.0, "Fe": 77.0, "Mo": 10.0}, "how_its_cells_were_made": "The learned potential PET-OMat-S 1.0 cooled 4 melts of about 100 atoms (starting temperature 2700 to 3000 K) at 73 to 83 K/ps, with its pressure corrected to DFT's, to 45% of their starting temperature, and then to 300 K in a few ps. VASP, in r²SCAN at one k-point, with collinear spin from a ferromagnetic start, then relaxed each glass's atoms and volume at 0 K. So fast a quench leaves more disorder than a real glass has, and the composition may really crystallise or unmix.", "cell": "Number 1 of 4. One cell's values scatter about the glass's.", "atoms_in_the_cell": {"B": 12, "Fe": 75, "Mo": 10}, "structure": {"method": "A learned potential's quench, relaxed in r²SCAN by VASP.", "cubic_cell_side_angstrom": 10.395, "positions_angstrom": {"B": [[0.79, 9.58, 3.75], [0.66, 6.68, 0.2], [6.46, 1.17, 6.91], [5.43, 2.61, 9.79], [9.52, 9.23, 3.12], [7.36, 2.38, 1.69], [7.58, 5.24, 9.67], [4.16, 10.24, 1.03], [8.67, 8.21, 5.97], [3.54, 4.14, 2.17], [4.27, 5.01, 8.01], [9.03, 4.47, 10.34]], "Fe": [[5.48, 3.37, 1.43], [1.88, 2.75, 8.46], [2.48, 7.73, 4.07], [7.35, 9.6, 6.82], [2.92, 4.38, 6.5], [2.71, 8.32, 7.7], [0.28, 6.71, 8.45], [0.66, 4.46, 7.32], [8.26, 0.86, 0.31], [4.92, 7.18, 3.75], [6.23, 0.17, 4.96], [10.34, 8.02, 4.69], [5.45, 2.5, 5.63], [9.42, 2.95, 1.44], [10.29, 0.55, 9.46], [9.43, 6.1, 5.85], [1.38, 3.58, 2.44], [2.71, 1.94, 6.38], [9.74, 2.8, 8.98], [8.01, 9.34, 9.24], [3.99, 6.75, 6.51], [10.35, 8.66, 9.99], [3.9, 0.69, 4.58], [6.55, 7.2, 5.95], [3.91, 8.07, 1.43], [1.51, 6.63, 6.15], [9.02, 7.01, 2.8], [3.99, 9.42, 9.49], [6.05, 9.22, 0.28], [10.22, 5.34, 1.59], [3.13, 5.44, 4.03], [1.03, 3.84, 4.98], [3.37, 1.82, 1.84], [0.73, 4.57, 9.96], [9.76, 2.28, 3.91], [7.1, 5.98, 3.84], [9.3, 3.35, 6.22], [4.64, 8.84, 5.42], [0.71, 8.06, 1.94], [9.3, 4.65, 3.74], [4.89, 5.77, 1.58], [7.51, 3.24, 3.56], [1.46, 1.33, 4.24], [7.42, 4.62, 5.73], [3.72, 1.41, 9.83], [0.3, 1.49, 6.74], [6.24, 0.8, 8.93], [7.01, 3.18, 7.71], [5.56, 9.69, 2.72], [5.71, 1.76, 3.25], [5.39, 4.42, 3.6], [5.13, 4.82, 5.9], [1.97, 0.21, 8.38], [2.06, 10.13, 0.47], [2.31, 6.0, 1.48], [8.47, 1.09, 7.82], [8.96, 6.71, 0.11], [6.63, 7.42, 1.95], [9.46, 10.31, 5.08], [5.85, 1.12, 0.88], [5.67, 4.63, 9.75], [7.85, 1.73, 5.46], [1.32, 2.15, 0.32], [0.83, 6.01, 3.72], [8.43, 9.03, 1.33], [7.48, 3.02, 10.08], [2.16, 7.86, 10.03], [5.63, 8.36, 8.01], [4.53, 2.91, 7.92], [6.27, 5.71, 7.82], [8.9, 4.87, 8.22], [6.63, 7.01, 10.07], [2.35, 5.74, 8.46], [7.99, 0.67, 2.87], [7.55, 4.91, 1.56]], "Mo": [[0.23, 0.52, 2.07], [2.85, 9.83, 2.9], [8.25, 7.25, 7.96], [3.32, 4.02, 10.34], [10.22, 9.11, 7.34], [1.9, 9.73, 5.77], [7.55, 8.63, 4.11], [3.42, 3.03, 4.16], [4.38, 0.21, 7.17], [4.29, 6.68, 9.53]]}}, "density": {"method": "The volume that VASP's r²SCAN gave after the learned potential's quench.", "known_error": "Against 31 measured amorphous metals it was 3% high on average, and its root-mean-square error in a change was 9%.", "g_per_cm3": 7.8}}